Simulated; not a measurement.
{"formula": "Ac3N2Cl3", "space_group": "Cmcm", "property": "Bader charges", "method": {"name": "r²SCAN+rVV10, with Bader's analysis of the density", "program": "our DFT code", "known_error": "In our tests on over 100 crystals, our DFT code's and VASP's mean charges of an element differed by 0.01 e in the median, and by about 0.3 e at most, in perchlorates, where our DFT code's match a calculation with all the electrons."}, "notes": ["Sites are numbered by element in the order of the structure's list, and are given only where an element's atoms differ by 0.05 e or more.", "A Bader charge is not an oxidation state: in a salt it's usually smaller, and in an alloy it also counts how the atoms share the space.", "Our own script averages the atoms' charges, and gives any maximum of the density on a bond between two like atoms of a non-metal or metalloid to those atoms.", "The values leave out spin–orbit coupling.", "The remaining notes are on the crystal's structure and ground state.", "The gap in r²SCAN+rVV10 is typically 20 to 30% too narrow, by our tests."], "structure": {"cell": {"a": 4.075, "b": 13.663, "c": 14.067}, "sites": [["Ac", "4c", 0, 0.1964, 0.25], ["Ac", "8f", 0, 0.144, 0.54], ["N", "8f", 0, 0.2638, 0.0881], ["Cl", "4c", 0, 0.8565, 0.25], ["Cl", "8f", 0, 0.4492, 0.6224]], "relaxed_in": "r²SCAN+rVV10", "starting_structure": "a calculated one from the Alexandria database"}, "values": {"mean_charges_e": {"Ac": 2.04, "N": -1.83, "Cl": -0.82}, "charges_of_unlike_sites_e": {"Ac1": 2.1, "Ac2": 2.01, "Cl1": -0.79, "Cl2": -0.84}, "mean_basin_volumes_Å3": {"Ac": 24.4, "N": 17.2, "Cl": 29.3}}, "ground_state": {"method": "r²SCAN+rVV10", "program": "our DFT code", "energy_above_hull_meV_per_atom": 42, "magnetic_order": "none"}, "run_times": {"this_property": ["Our DFT code, r²SCAN+rVV10 single point with Bader charges (16 atoms, 96 k-points): 89 s on 4 vCPUs (Intel Xeon)."]}}